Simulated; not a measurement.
{"formula": "MoAs", "space_group": "Pnma", "property": "electric field gradients and quadrupole couplings", "method": {"name": "r²SCAN", "program": "dft", "known_error": "In our tests on 74 crystals, 83 quadrupole couplings of various elements lay typically 10% from the measured ones, and within 25% four times in five, though small ones can be far off."}, "notes": ["The gradients are for atoms at rest. Vzz is the tensor's principal value of largest size. A coupling is the size of eQVzz/h, for the isotope's tabulated quadrupole moment Q (Stone, IAEA, INDC(NDS)-0833, 2021).", "The remaining notes are on the crystal's structure and ground state.", "A real form can lie above another if it is made at high pressure or temperature. DFT can also misrank two forms, as r²SCAN puts rutile above anatase, and hcp Co above bcc."], "caution": "Some of these results are doubtful; see the notes after them.", "structure": {"cell": {"a": 6.039, "b": 3.381, "c": 6.372}, "sites": [["Mo", "4c", 0.0143, 0.25, 0.1823], ["As", "4c", 0.1891, 0.25, 0.5698]], "relaxed_in": "r²SCAN", "starting_structure": "a calculated one from the Materials Project"}, "values": {"sites": {"Mo": {"Vzz_1e21_V_per_m2": -4.78, "asymmetry": 0.61, "isotope": "95Mo", "quadrupole_coupling_size_MHz": 2.54, "highest_NQR_line_MHz": 0.718}, "As": {"Vzz_1e21_V_per_m2": -6.81, "asymmetry": 0.38, "Vzz_axis": "at 21° to its shortest bond (to Mo)", "isotope": "75As", "quadrupole_coupling_size_MHz": 51.2, "highest_NQR_line_MHz": 26.2}}}, "ground_state": {"method": "r²SCAN", "program": "dft", "energy_above_hull_meV_per_atom": 44, "magnetic_order": "none"}, "notes_on_the_results": {"notes": ["By Löwdin's projections, As's p orbital along the axis of Vzz holds 1.25 electrons, and the two across it 1.14 each on average. These counts move charge from anions to cations, so they compare only between sites with like neighbours, and to about 0.03 electron. So small an imbalance says little about the gradient.", "At Mo, a coarser mesh of k-points may change the gradient by up to a quarter, or by 0.04 × 10²¹ V/m² where it is small.", "The remaining notes are on the crystal's structure and ground state.", "Another structure of this formula, one built by analogy with a form of MoP, in space group P-6m2, lies 6 meV per atom below the crystal."]}, "run_times": {"this_property": ["r²SCAN single point with electric field gradients, 2 runs (8 atoms): 14 s (1,456 k-points) and 16 s (3,060 k-points) on 16 vCPUs (AMD EPYC).", "r²SCAN single point (8 atoms, 660 k-points): 17 s on 4 vCPUs (AMD EPYC).", "Together these used 9.1 vCPU-minutes."]}}